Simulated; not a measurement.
{"property": "capture of carriers at a defect's level", "host": "rutile GeO₂", "formula": "GeO2", "space_group": "P4_2/mnm", "defect": "Cr on a site of Ge", "symbol": "Cr_Ge", "level": "(+1/0)", "series": ["Capture at the levels of Cr_Ge in rutile GeO₂", "Capture at the (+1/0) level of Cr_Ge in rutile GeO₂, alone and with a neighbouring defect", "Capture at the (+1/0) level of defects on a site of Ge in rutile GeO₂", "Capture at the (+1/0) level of Cr on a cation's site, in several hosts"], "method": "Every value is calculated by DFT, and not measured, in our plane-wave PAW DFT code. Each is under its method's name: the screened hybrid HSE06; DD-r²SCAN, which is r²SCAN with a share of 1/ε∞ = 0.249 of unscreened exact exchange; the middle-range hybrid HISS; or plain r²SCAN, whose gap is too narrow. The cell has 144 sites, on r²SCAN's lattice, with one mean-value k-point and smooth cutoffs centred on 510 eV (HSE06 and HISS) and 540 eV (DD-r²SCAN and r²SCAN). Each charge's start came from a search of many sites, shapes and spins in r²SCAN and HSE06. HSE06 relaxed those starts. To find two states that a downhill path joins, one charge's structure is then given the other charge and relaxed. Each method relaxed both states at those spins, and followed each along the line through the minima, with closed shells kept unpolarised. Lower electronic states were searched for at both minima's structures, and not at the other points. The points take a looser SCF tolerance than the default, which moved a test's energy by under 0.2 meV. Where the carrier leaves its orbital on the defect, the difference of the two curves is extended as a straight line. Levels have Kumagai and Oba's correction (Phys. Rev. B 89, 195205), and count from that method's own band edges. The ions beyond the cell are added, as a second vibration that a point charge displaces, to the relaxation energies, Huang–Rhys factors, light, barriers and cross-sections. Cross-sections follow Alkauskas, Yan and Van de Walle (Phys. Rev. B 90, 075202), on each method's anharmonic curves. All take HSE06's electron–phonon coupling with the bands within 26 meV of the edge, uncorrected for the cell's charge, and a point charge's Sommerfeld factor at HSE06's harmonic mean mass. That analysis is by our own code. There is no spin–orbit coupling, dispersion term, vibrational entropy or narrowing of the gap by vibrations.", "lab_check": {"result": "This kind missed most of the marks that were set before it was compared with measurements. Only its levels passed. The figures are HSE06's, mostly for Si, Ge and GaN, and no gate oxide or silicon nitride was checked.", "levels": "Passed in HSE06 and DD-r²SCAN, and missed in the other two. 55 of 57 were found, and missed by 0.13 eV on average (10% of the gap), and by up to 0.67. DD-r²SCAN's missed by 0.13, HISS's by 0.18 and r²SCAN's by 0.28. Differences within a host missed by 0.14 eV, which is 90% of their mean size, though those over 0.2 eV had the right sign in 93% of pairs. The only three in oxides (Ga₂O₃ and ZnO) were all about 0.4 eV too shallow (34 to 71% of their depth). HSE06's gaps of GaN and AlN are 8% too narrow, and the other hybrids' 5 to 16% too wide. Oxides' gaps may be further off.", "relaxation_energies": "Missed. 20 were too large by 0.17 eV on average (53% of the measured mean), as an offset and not a factor, and the other hybrids' were larger still. In GaN about 0.07 eV of that comes from how the measured ones are defined. Changes within a host were good to 28%, and those over 0.1 eV had the right sign in 96% of pairs. Ten phonon energies were 37% too low, largely as they leave out the ions beyond the cell.", "light": "Missed. All 16 energies were too low, by 0.45 eV on average (17%; DD-r²SCAN's missed by 12% and HISS's by 11%) and by up to 1.3 in ZnO, though changes over 0.2 eV within a host all had the right sign. Ten widths in GaN were within 11% on average, but their order was unreliable.", "cross_sections": "Missed badly. 30 of 44 got a value. The 16 that release under three times their relaxation energy were off by a median factor of 10, and by up to 10⁵. The other 14 were off by a median factor of about 6,000, and by up to 10¹⁰ or more, nearly all too low, as were all 7 at attractive centres.", "barriers": "Missed. The cross-sections' own had a value for only 11, which missed by 0.02 eV on average, or as much as their size. Of the 16 classical barriers on the curves, 8 were under 0.1 eV, and the rest were 0.12 to 2.3 eV. So a high barrier or a small cross-section here doesn't show that the real capture is slow."}, "known_error": "A random sample, of 69 levels of 25 defects, was repeated in HSE06 in a cell about twice as large, at one k-point. In gaps over 2 eV the levels moved by 0.3% of the gap on average, the relaxation energies by 1.5% of their mean and the barriers by 5% of theirs. In narrower gaps those were 1.3%, 7% and 27%, the last mostly in a few cases. Cross-sections typically moved under twofold, but at worst by over 10⁵ (in Ge). By the later, fuller set of those repeats, about one in nine distances between the minima, and one in seven Huang–Rhys factors, moved by 10% or more. Searching 26 crossings in all coordinates changed their barriers by about 20% of their mean, and lowered 5 by over 0.1 eV. In a small cell, VASP's HSE06 repeated 172 sums of the two relaxation energies to 0.3% of their mean in the wider gaps, and to 0.5% in the narrower. In one more it ended in another electronic state, and was 55% higher. A barrier that rests on an extended curve is rough. Searching 47 defects again, with three times the random moves, found a state that was over 0.1 eV lower at 5 of their 154 stable charges (3%), all in oxides.", "definitions": "Q is the mass-weighted distance along the straight line from the higher charge's minimum (x = 0) to the lower's (x = 1). A charge's relaxation energy is its energy at the other's structure above its own minimum. Its phonon energy is from the cell's curvature along Q about that minimum, and its Huang–Rhys factor counts the phonons in its relaxation. A barrier on the curves is the least classical energy at which the two states meet, with the carrier at its band's edge. Tunnelling or a crossing off the line can make a real activation energy far lower, and a repulsive centre's field adds to it. Marcus's is (released − λ)²/4λ, for the mean relaxation energy λ, where the two are within twofold. A capture is inverted if it releases more than the final charge's relaxation energy. Light's energies are vertical ones, between the level and that band's edge. They're given where they lie in the gap and both charges keep the carrier on the defect, and don't show that it glows. A width is at half height, for a Gaussian. It takes one vibration along the line for all those in the cell, and so is narrower than they would give wherever soft and stiff ones both take part. A cross-section is for direct capture by many phonons alone, into one final structure, and is the coefficient over √(3kT/m), with the density-of-states mass. It leaves out capture through excited or hydrogen-like states, other vibrations, Auger capture and light, so a real one can be far larger. The carrier is taken to be in its band, though many oxides trap holes by themselves. A host's atom between the sites, with an empty site beside it, has sometimes just swung aside by about 1 Å, with its bonds whole. A small v is a vacancy.", "notes_with_values_in_HSE06_unless_they_name_another_method": ["Some of these results are doubtful; see the notes after them."], "band_gap_eV": {"HSE06": 3.77, "DD-r²SCAN": 5.0, "HISS": 5.04, "r²SCAN": 2.5}, "level_above_valence_band_eV": {"HSE06": 0.21, "DD-r²SCAN": 0.39, "HISS": 0.2, "r²SCAN": -0.01}, "distance_between_the_minima_u½Å": {"HSE06": 0.9, "DD-r²SCAN": 0.94, "HISS": 0.96, "r²SCAN": 0.82}, "longest_move_of_an_atom_Å": {"HSE06": 0.05, "DD-r²SCAN": 0.06, "HISS": 0.06, "r²SCAN": 0.05}, "part_of_each_relaxation_energy_from_ions_beyond_the_cell_eV": 0.32, "states": [{"charge": 1, "net_spin_μB": 1, "structure_in_HSE06": "One Cr lies on a 6-fold site of Ge, with 6 O at 1.84 to 1.87 Å.", "relaxation_is_a_rough_one_from_an_extended_curve_in": "r²SCAN", "relaxation_energy_eV": {"HSE06": 0.75, "DD-r²SCAN": 0.76, "HISS": 0.83, "r²SCAN": 0.65}, "phonon_energy_meV": {"HSE06": 67, "DD-r²SCAN": 65, "HISS": 68, "r²SCAN": 64}, "Huang_Rhys_factor": {"HSE06": 9.9, "DD-r²SCAN": 10.0, "HISS": 11.0, "r²SCAN": 8.7}}, {"charge": 0, "net_spin_μB": 2, "structure_in_HSE06": "One Cr lies on a 6-fold site of Ge, with 6 O at 1.89 to 1.90 Å.", "relaxation_energy_eV": {"HSE06": 0.79, "DD-r²SCAN": 0.81, "HISS": 0.88, "r²SCAN": 0.69}, "phonon_energy_meV": {"HSE06": 69, "DD-r²SCAN": 68, "HISS": 70, "r²SCAN": 67}, "Huang_Rhys_factor": {"HSE06": 10.0, "DD-r²SCAN": 11.0, "HISS": 11.0, "r²SCAN": 9.0}}], "electron_capture": {"reaction": "Cr_Ge(+1) + e⁻ → Cr_Ge(0)", "centre": "attractive", "energy_released_eV": {"HSE06": 3.57, "DD-r²SCAN": 4.61, "HISS": 4.84, "r²SCAN": 2.51}, "barrier_on_the_curves_eV": {"DD-r²SCAN": "over 2.5", "HISS": "over 2.5"}, "Marcus's_barrier_eV": {"HSE06": "over 2.5", "DD-r²SCAN": "over 2.5", "HISS": "over 2.5", "r²SCAN": 1.26}, "emitted_light_eV": {"HSE06": 2.78, "DD-r²SCAN": 3.8, "HISS": 3.96, "r²SCAN": 1.82}, "its_width_at_0_K_eV": {"HSE06": 0.59, "DD-r²SCAN": 0.6, "HISS": 0.62, "r²SCAN": 0.55}, "doubts_on_the_cross_section": "In HSE06 the capture releases over three times its relaxation energy, where one vibration gives far too little, and other routes usually take over. The coupling along the line is very weak, as it is where symmetry forbids it, so other vibrations, or a band just past the edge, may carry the capture. An attractive centre often captures much faster through its hydrogen-like states.", "direct_multiphonon_cross_section_at_300_K_cm²": {"HSE06": "under 1e-24", "DD-r²SCAN": "under 1e-24", "HISS": "under 1e-24", "r²SCAN": "under 1e-24"}, "in_HSE06": {"coupling_eV_per_u½Å": 0.0, "coupling_taken_at": "Cr_Ge(0)", "Sommerfeld_factor_at_300_K": 6.5}}, "hole_capture": {"reaction": "Cr_Ge(0) + h⁺ → Cr_Ge(+1)", "centre": "neutral", "energy_released_eV": {"HSE06": 0.21, "DD-r²SCAN": 0.39, "HISS": 0.2, "r²SCAN": -0.01}, "barrier_rests_on_an_extended_curve_in": "r²SCAN", "barrier_on_the_curves_eV": {"DD-r²SCAN": 0.05}, "Marcus's_barrier_eV": {"HSE06": 0.1, "DD-r²SCAN": 0.05, "HISS": 0.13, "r²SCAN": 0.17}, "absorbed_light_that_frees_the_carrier_eV": {"HSE06": 0.99, "DD-r²SCAN": 1.2, "HISS": 1.07, "r²SCAN": 0.68}, "doubts_on_the_cross_section": "The coupling along the line is very weak, as it is where symmetry forbids it, so other vibrations, or a band just past the edge, may carry the capture. With the coupling at Cr_Ge(0) instead, HSE06 gives 8.6e-21 cm².", "direct_multiphonon_cross_section_at_300_K_cm²": {"HSE06": 1.7e-19, "DD-r²SCAN": 1.2e-18, "HISS": 8.2e-20, "r²SCAN": 8.9e-21}, "its_range_among_the_hybrids_in_decades": 1.2, "in_HSE06": {"coupling_eV_per_u½Å": 0.0017, "coupling_taken_at": "Cr_Ge(+1)", "Sommerfeld_factor_at_300_K": 1.0, "coefficient_at_300_K_cm³_per_s": 1.7e-12, "cross_section_cm²": {"150 K": 1.7e-19, "450 K": 2.1e-19}, "its_activation_energy_near_300_K_eV": 0.01}}, "agreement_between_methods": {"the_level_lies": {"in the gap's lower half": "HSE06, DD-r²SCAN and HISS", "outside the gap": "r²SCAN"}, "the_lower_barrier_on_the_curves_is": {"the hole's": "HSE06, DD-r²SCAN, HISS and r²SCAN"}, "the_electron's_capture_is": {"inverted": "HSE06, DD-r²SCAN, HISS and r²SCAN"}, "the_hole's_capture_is": {"not inverted": "HSE06, DD-r²SCAN, HISS and r²SCAN"}, "range_of_λ_among_the_hybrids_as_percent_of_its_mean": 11}, "atoms_in_HSE06": {"orbital_that_takes_the_carrier": "By Löwdin's projections at x = 0.5 and one k-point, which can make like atoms differ, it has 56% on Cr1 (mostly d), 8% on O3 (mostly p), 8% on O2 (mostly p), 8% on O1 (mostly p) and 8% on O4 (mostly p), and 1% on the half of the atoms that is furthest from the defect.", "bonds_and_near_distances_that_change_most_Å_from_+1_to_0": ["Ge4–O2 1.965 → 1.902", "Ge1–O3 1.965 → 1.902", "Ge3–O1 1.965 → 1.904", "Ge2–O4 1.965 → 1.904", "O2–Cr1 1.841 → 1.895", "O3–Cr1 1.841 → 1.895"], "columns": "atom | place at x = 0, in Å from the defect's middle | move to x = 1, in Å | moments at x = 0 and 1, in μB | Bader charges likewise", "nearest_atoms": ["Cr1 | 0.00 0.00 0.00 | 0.00 0.00 0.00 | 1.22 1.90 | 2.31 2.21", "O1 | -0.84 -0.84 -1.41 | -0.02 -0.02 -0.05 | -0.05 0.02 | -1.15 -1.25", "O2 | -0.84 -0.84 1.41 | -0.02 -0.02 0.05 | -0.05 0.02 | -1.15 -1.25", "O3 | 0.84 0.84 -1.41 | 0.02 0.02 -0.05 | -0.05 0.02 | -1.15 -1.25", "O4 | 0.84 0.84 1.41 | 0.02 0.02 0.05 | -0.05 0.02 | -1.15 -1.25", "O5 | -1.32 1.32 0.00 | -0.02 0.02 0.00 | -0.02 -0.02 | -1.19 -1.24", "O6 | 1.32 -1.32 0.00 | 0.02 -0.02 0.00 | -0.02 -0.02 | -1.20 -1.24", "Ge1 | 2.23 2.23 -1.43 | -0.03 -0.03 -0.01 | 0.00 0.00 | 2.63 2.63", "Ge2 | 2.23 2.23 1.43 | -0.03 -0.03 0.01 | 0.00 0.00 | 2.63 2.63", "Ge3 | -2.23 -2.23 -1.43 | 0.03 0.03 -0.01 | 0.00 0.00 | 2.63 2.63", "Ge4 | -2.23 -2.23 1.43 | 0.03 0.03 0.01 | 0.00 0.00 | 2.63 2.63"]}, "curves_in_HSE06": {"columns": "x | Q in u½Å | the cell's energy in eV above its own minimum, of Cr_Ge(+1) | of Cr_Ge(0). Brackets mark a point that the curve leaves out, as one charge's electrons are changing their state there or before it, and a dash one that wasn't obtained.", "points": ["-2.40 | -2.17 | 2.606 | 5.438", "-1.77 | -1.60 | 1.405 | 3.600", "-1.17 | -1.06 | 0.604 | 2.195", "-0.57 | -0.52 | 0.142 | 1.148", "0.00 | 0.00 | 0.000 | 0.465", "0.25 | 0.23 | 0.027 | 0.261", "0.50 | 0.45 | 0.107 | 0.116", "0.75 | 0.68 | 0.240 | 0.029", "1.00 | 0.90 | 0.424 | 0.000", "1.55 | 1.40 | (0.549) | 0.140", "2.14 | 1.93 | – | 0.600", "2.73 | 2.47 | – | 1.400", "3.36 | 3.04 | – | 2.428"]}, "host_crystal": {"primitive_cell_Å": ["0.0000 0.0000 2.8701", "4.4116 0.0000 0.0000", "0.0000 4.4116 0.0000"], "supercell_matrix": [[3, 0, 2], [-3, 2, 0], [-3, 0, 2]], "nearest_image_Å": 12.3, "means_over_directions_in_r²SCAN": {"optical_permittivity": 4.02, "static_permittivity": 13.1, "mean_longitudinal_optical_phonon_meV": 91}, "masses_of_one_band_and_valley_in_HSE06": {"electron": {"density_of_states": 0.27, "harmonic_mean": 0.27}, "hole": {"density_of_states": 1.3, "harmonic_mean": 1.3}}}, "notes_on_the_results": {"notes_with_values_in_HSE06_unless_they_name_another_method": ["At the other charge's structure Cr_Ge(+1) has a lower electronic state than the one whose values are given: by 0.14 eV in DD-r²SCAN (net spin 3 μB) and 0.08 eV in HISS (net spin 1 μB).", "In r²SCAN the level lies outside the gap, so one of the two charges would give up its carrier to a band."]}, "run_times": ["HSE06 relaxation and search for lower electronic states in our DFT code, 3 runs (144 atoms): 27 to 45 s each on one H100.", "HSE06 in our DFT code: both charges' relaxations, the points of both curves, and the searches for lower electronic states (144 atoms): 221 s on one H100.", "HSE06 relaxation of the perfect supercell, and band edges in the primitive cell, in our DFT code (144 atoms): 15 s on one H100.", "HSE06 electron–phonon couplings with the band edges in our DFT code (144 atoms): 149 s on one H100.", "DD-r²SCAN in our DFT code: both charges' relaxations, the points of both curves, and the searches for lower electronic states (144 atoms): 298 s on one H100.", "DD-r²SCAN relaxation of the perfect supercell, and band edges in the primitive cell, in our DFT code (144 atoms): 16 s on one H100.", "HISS in our DFT code: both charges' relaxations, the points of both curves, and the searches for lower electronic states (144 atoms): 275 s on one H100.", "HISS relaxation of the perfect supercell, and band edges in the primitive cell, in our DFT code (144 atoms): 26 s on one H100.", "r²SCAN in our DFT code: both charges' relaxations, the points of both curves, and the searches for lower electronic states (144 atoms): 1,066 s on 32 vCPUs (AMD EPYC 9755).", "r²SCAN relaxation of the perfect supercell, and band edges in the primitive cell, in our DFT code (144 atoms): 33 s on 32 vCPUs (Intel Xeon)."]}